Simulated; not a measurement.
{"material": "amorphous SiO₂/largely crystalline HfO₂ with an oxide layer of 75% Ca and 25% Na", "family": "dipole layers between amorphous silica and largely crystalline hafnia", "design": {"dopant": "Ca", "codopant": "Na", "share": 25}, "added_cations_1e14_per_cm2": {"Ca": 5.44, "Na": 1.81}, "method": "Learned potentials made this structure. NEP89 quenched the two films, and PET-MAD relaxed them, and then, with every mass set to 25 u, melted the middle of the stack at 5000 K, held it at 3200 K for 4.5 ps, cooled it to 1400 K in 9 ps and then to 100 K, and relaxed it. r²SCAN at 500 eV (PAW, Γ point, dipole correction) then relaxed it for up to 12 steps, towards 0.12 eV/Å. Atoms tagged 0 stayed where the potentials put them, and those tagged 2 moved as one body. The undoped stacks' and crystalline oxides' values were calculated beforehand in the DFT code, with the same PAW files. A threshold shift is the vacuum step of a blank, which is the same stack with a layer of HfO₂, less this stack's.", "check_against_measurements": "This method missed its check: for six elements, differences between mean shifts were 0.32 V off, where 0.25 was allowed and predicting no change gives 0.44. That supports a large change's direction, and not its size. The other quantities are unchecked. No measured shift was compared for Ca. No measured shift was compared for Na.", "limits": "There is no silicon channel, gate metal or fixed charge, and the layer was put at the interface by hand. The potentials have no explicit long-range electrostatics. PET-MAD's energies favour large dipoles more than r²SCAN's do, so it probably exaggerates differences between layers. The slab's free faces can set its gap. The melt's height is fixed by an assumed volume for each oxide, which the added thickness mostly repeats.", "note": "This is one small glass. Its step scatters from glass to glass by 0.6 to 1.2 V, depending on the layer, so only the mean of many is a prediction. A state's shares are as the DFT code divides it among the atoms, and another division would give other shares.", "zero_of_the_shifts": "The blank only adds HfO₂ to HfO₂, which should shift nothing, yet its vacuum step lies 0.26 ± 0.05 V from that of the stack with no layer, for an unknown cause. So the zero of these shifts is unsure by about that much, and those from the blank were mostly more negative than the measured ones.", "threshold_shift_of_all_cells_V": {"mean": -1.138, "standard_error": 0.086, "cells": 128, "mean_from_the_stack_with_no_layer": -0.874}, "r2SCAN": {"vacuum_step_hafnia_less_silica_eV": 0.263, "slab_gap_eV": 3.756, "highest_filled_state_shares": {"Si": 0.0, "O": 0.94, "Hf": 0.05, "Ca": 0.01, "Na": 0.0}, "lowest_empty_state_shares": {"Si": 0.0, "O": 0.47, "Hf": 0.52, "Ca": 0.01, "Na": 0.0}, "threshold_shift_V": -1.667, "largest_force_left_eV_per_angstrom": 0.24, "dopants": {"Ca": {"effective_coordination_number": 4.6, "oxygen_bond_angstrom": 2.311, "share_of_its_oxygens_on_Si": 0.48, "share_of_its_oxygens_on_Hf": 0.57}, "Na": {"effective_coordination_number": 5.48, "oxygen_bond_angstrom": 2.487, "share_of_its_oxygens_on_Si": 0.57, "share_of_its_oxygens_on_Hf": 0.71}}, "Si_O_Si_bridges": 42, "oxygens_on_one_Si": 12, "O_O_bonds": 0}, "structure_from_the_learned_potentials": {"cell_angstrom": [10.5, 10.5, 28.0], "elements": "Si O Si O O Si Si O Si O O O O Si O Si O O O O Si O Si O O Si Si Si O O O O Si O O Si O O O Si O O O Si O Si O O O O O O O Si Si O O O O O O O Si Si Si O Si O O Si O O O Hf O O O Hf Hf O Hf O O O O O O O O O O Hf O O O Hf O O O Hf O O O O O Hf O O O Hf O Hf O Hf Hf O Hf O O O O O Hf Hf O Hf Hf O O O Hf O Hf Hf O O Hf O O O Hf O Hf Hf Ca O O Ca O Na O O O O Ca Na Ca Ca Ca", "tags": "000011000110111111111010000111101010110101001101010011001110000000001100122111212212122122211111112122112221221221221211122211112212211221222111111111111111111", "positions_angstrom": [[4.75, 7.036, 8.484], [2.42, 5.132, 5.738], [0.911, 1.338, 6.003], [9.968, 1.146, 5.234], [8.537, 2.62, 14.255], [7.286, 5.605, 9.185], [4.015, 5.354, 6.116], [6.361, 6.863, 8.694], [9.177, 10.267, 5.667], [10.178, 8.337, 9.543], [3.5, 1.45, 11.837], [8.077, 5.046, 7.836], [0.167, 6.114, 11.507], [4.52, 0.6, 11.048], [6.23, 4.644, 10.04], [1.38, 8.697, 12.871], [2.191, 4.266, 10.334], [0.231, 9.438, 11.907], [4.623, 1.235, 9.46], [2.169, 8.75, 9.236], [1.222, 4.664, 9.176], [4.184, 5.686, 7.724], [3.206, 8.42, 10.419], [8.884, 2.545, 7.948], [4.571, 6.675, 5.327], [6.017, 2.934, 6.09], [1.333, 4.062, 6.331], [7.472, 0.545, 11.0], [2.459, 8.034, 11.78], [8.28, 9.615, 10.978], [6.019, 0.494, 11.693], [9.097, 10.41, 7.307], [9.645, 5.109, 10.887], [2.568, 8.235, 5.347], [6.104, 6.093, 12.488], [8.727, 3.839, 6.975], [9.193, 3.99, 11.968], [7.178, 1.064, 9.468], [7.56, 3.459, 5.886], [9.862, 9.596, 10.513], [10.188, 4.301, 6.338], [7.219, 10.354, 16.361], [1.618, 2.688, 5.497], [0.97, 7.788, 8.699], [1.317, 6.247, 8.793], [8.225, 2.944, 12.722], [4.386, 8.223, 7.423], [6.721, 3.457, 12.388], [6.209, 0.022, 7.342], [9.972, 0.529, 9.688], [0.701, 8.116, 7.165], [10.209, 9.089, 5.146], [10.192, 4.315, 9.539], [5.858, 4.686, 11.755], [6.171, 10.5, 5.712], [0.667, 1.459, 7.602], [8.363, 5.98, 10.315], [5.69, 5.712, 16.562], [4.029, 7.104, 9.919], [5.818, 1.536, 5.251], [7.659, 10.104, 5.137], [1.819, 3.884, 7.853], [4.148, 8.184, 5.801], [5.887, 1.155, 8.452], [1.2, 8.951, 5.861], [4.926, 4.071, 5.698], [9.696, 1.158, 8.193], [5.078, 9.391, 5.211], [7.031, 8.021, 16.894], [6.227, 9.098, 15.924], [1.77, 10.483, 5.872], [5.759, 2.565, 7.661], [2.182, 10.376, 16.92], [4.397, 2.583, 22.439], [0.396, 9.586, 20.851], [2.135, 9.736, 13.848], [3.321, 2.367, 15.961], [8.01, 9.486, 18.16], [7.062, 7.832, 21.336], [6.163, 8.466, 14.458], [4.399, 6.081, 22.438], [3.253, 0.833, 22.861], [3.642, 7.184, 14.767], [5.696, 7.831, 22.809], [4.321, 4.272, 11.706], [0.398, 6.085, 20.85], [5.647, 9.585, 20.852], [10.454, 5.793, 16.104], [0.444, 4.332, 22.805], [8.172, 2.582, 21.047], [8.175, 6.083, 21.046], [4.524, 4.008, 16.33], [7.762, 6.041, 14.795], [7.554, 0.95, 19.158], [1.788, 7.856, 19.208], [1.726, 6.062, 15.182], [4.106, 3.382, 18.33], [9.207, 8.701, 14.911], [8.503, 4.333, 22.858], [2.746, 6.153, 18.52], [5.644, 2.584, 20.852], [3.255, 7.834, 22.86], [6.259, 2.953, 16.796], [7.123, 8.0, 19.28], [0.393, 2.582, 20.848], [9.648, 2.582, 22.435], [3.252, 4.333, 22.863], [1.983, 4.618, 13.945], [5.694, 4.332, 22.808], [9.651, 9.582, 22.439], [4.727, 9.389, 16.444], [9.648, 6.082, 22.436], [0.446, 0.834, 22.808], [5.899, 2.463, 18.672], [1.812, 4.333, 21.335], [2.925, 9.584, 21.048], [0.889, 9.309, 18.083], [5.647, 6.082, 20.851], [9.553, 3.187, 18.015], [9.738, 0.161, 17.955], [6.753, 4.311, 19.236], [8.505, 0.835, 22.863], [4.399, 9.583, 22.437], [7.062, 0.833, 21.337], [4.502, 6.898, 18.624], [8.934, 7.121, 16.044], [6.429, 6.219, 18.41], [4.581, 0.875, 18.52], [2.922, 2.584, 21.05], [2.926, 6.082, 21.049], [2.961, 1.642, 17.807], [5.695, 0.834, 22.81], [1.811, 0.832, 21.333], [5.75, 6.357, 14.501], [4.89, 4.476, 14.436], [8.174, 9.583, 21.055], [1.813, 7.833, 21.334], [1.38, 0.976, 19.121], [8.504, 7.83, 22.862], [0.446, 7.834, 22.807], [7.061, 4.333, 21.334], [9.625, 8.233, 17.843], [3.002, 8.963, 15.513], [9.734, 1.755, 19.167], [4.08, 3.572, 9.59], [8.384, 1.467, 11.968], [1.74, 7.904, 16.655], [8.197, 3.992, 16.109], [1.716, 4.599, 19.245], [4.486, 9.165, 18.956], [4.253, 9.561, 10.664], [8.235, 5.828, 17.588], [0.983, 7.401, 13.735], [2.865, 5.289, 16.719], [10.055, 5.353, 18.715], [8.965, 7.241, 12.9], [8.655, 0.258, 14.594], [3.408, 2.93, 13.499], [2.312, 5.685, 12.041]]}, "structure_after_r2SCAN": {"cell_angstrom": [10.5, 10.5, 28.0], "elements": "Si O Si O O Si Si O Si O O O O Si O Si O O O O Si O Si O O Si Si Si O O O O Si O O Si O O O Si O O O Si O Si O O O O O O O Si Si O O O O O O O Si Si Si O Si O O Si O O O Hf O O O Hf Hf O Hf O O O O O O O O O O Hf O O O Hf O O O Hf O O O O O Hf O O O Hf O Hf O Hf Hf O Hf O O O O O Hf Hf O Hf Hf O O O Hf O Hf Hf O O Hf O O O Hf O Hf Hf Ca O O Ca O Na O O O O Ca Na Ca Ca Ca", "tags": "000011000110111111111010000111101010110101001101010011001110000000001100122111212212122122211111112122112221221221221211122211112212211221222111111111111111111", "positions_angstrom": [[4.75, 7.036, 8.484], [2.42, 5.132, 5.738], [0.911, 1.338, 6.003], [9.968, 1.146, 5.234], [8.53, 2.816, 14.2], [7.278, 5.607, 9.17], [4.015, 5.354, 6.116], [6.361, 6.863, 8.694], [9.177, 10.267, 5.667], [10.181, 8.345, 9.539], [3.669, 1.805, 11.641], [8.077, 5.046, 7.836], [0.103, 6.131, 11.535], [4.502, 0.652, 11.02], [6.242, 4.649, 10.034], [1.343, 8.732, 12.846], [2.127, 4.222, 10.367], [0.205, 9.497, 11.89], [4.591, 1.095, 9.385], [2.169, 8.782, 9.181], [1.228, 4.669, 9.171], [4.184, 5.686, 7.724], [3.132, 8.451, 10.424], [8.884, 2.545, 7.948], [4.571, 6.675, 5.327], [6.017, 2.934, 6.09], [1.333, 4.062, 6.331], [7.444, 0.54, 11.005], [2.302, 7.979, 11.698], [8.262, 9.621, 10.946], [5.98, 0.409, 11.648], [9.097, 10.41, 7.307], [9.608, 5.156, 10.841], [2.568, 8.235, 5.347], [6.309, 6.203, 12.415], [8.727, 3.839, 6.975], [9.093, 3.97, 11.803], [7.163, 1.112, 9.488], [7.56, 3.459, 5.886], [9.85, 9.607, 10.499], [10.188, 4.301, 6.338], [7.299, 10.638, 16.162], [1.618, 2.688, 5.497], [0.97, 7.788, 8.699], [1.378, 6.263, 8.822], [8.143, 3.014, 12.672], [4.386, 8.223, 7.423], [6.622, 3.481, 12.347], [6.209, 0.022, 7.342], [9.962, 0.546, 9.689], [0.701, 8.116, 7.165], [10.209, 9.089, 5.146], [10.178, 4.391, 9.481], [5.88, 4.817, 11.74], [6.171, 10.5, 5.712], [0.667, 1.459, 7.602], [8.361, 6.06, 10.26], [5.784, 5.975, 16.462], [4.072, 7.222, 9.927], [5.818, 1.536, 5.251], [7.659, 10.104, 5.137], [1.819, 3.884, 7.853], [4.148, 8.184, 5.801], [5.887, 1.155, 8.452], [1.2, 8.951, 5.861], [4.926, 4.071, 5.698], [9.696, 1.158, 8.193], [5.078, 9.391, 5.211], [7.119, 8.322, 16.746], [6.33, 9.358, 15.726], [1.77, 10.483, 5.872], [5.759, 2.565, 7.661], [2.233, 10.534, 16.794], [4.513, 2.978, 22.332], [0.513, 9.982, 20.744], [2.172, 9.796, 13.73], [3.518, 2.543, 15.808], [8.073, 9.834, 18.0], [7.179, 8.228, 21.229], [6.302, 8.661, 14.282], [4.516, 6.476, 22.331], [3.37, 1.228, 22.754], [3.737, 7.324, 14.629], [5.812, 8.226, 22.702], [4.309, 4.562, 11.718], [0.515, 6.48, 20.744], [5.763, 9.98, 20.745], [10.512, 5.989, 16.065], [0.56, 4.728, 22.698], [8.289, 2.978, 20.94], [8.291, 6.478, 20.938], [4.65, 4.244, 16.263], [7.858, 6.281, 14.727], [7.633, 1.324, 19.053], [1.905, 8.305, 19.138], [1.784, 6.138, 15.155], [4.164, 3.548, 18.209], [9.304, 8.939, 14.727], [8.619, 4.728, 22.752], [2.782, 6.604, 18.291], [5.76, 2.979, 20.745], [3.371, 8.229, 22.753], [6.406, 3.256, 16.745], [7.212, 8.382, 19.149], [0.51, 2.977, 20.741], [9.765, 2.977, 22.328], [3.369, 4.729, 22.756], [2.034, 4.664, 13.949], [5.811, 4.727, 22.701], [9.768, 9.977, 22.332], [4.804, 9.644, 16.18], [9.764, 6.477, 22.329], [0.563, 1.229, 22.701], [5.997, 2.762, 18.598], [1.928, 4.728, 21.228], [3.041, 9.979, 20.942], [0.939, 9.731, 18.1], [5.764, 6.478, 20.744], [9.636, 3.54, 17.948], [9.793, 0.537, 17.915], [6.825, 4.664, 19.128], [8.622, 1.23, 22.756], [4.515, 9.978, 22.33], [7.178, 1.228, 21.23], [4.579, 7.22, 18.452], [9.046, 7.4, 15.916], [6.52, 6.558, 18.31], [4.763, 1.086, 18.344], [3.038, 2.979, 20.943], [3.042, 6.477, 20.942], [3.134, 1.814, 17.638], [5.811, 1.23, 22.703], [1.928, 1.227, 21.226], [5.825, 6.557, 14.436], [5.013, 4.671, 14.353], [8.29, 9.978, 20.948], [1.93, 8.228, 21.227], [1.521, 1.29, 18.986], [8.621, 8.225, 22.755], [0.562, 8.229, 22.7], [7.177, 4.728, 21.227], [9.726, 8.622, 17.662], [3.066, 9.057, 15.419], [9.792, 2.136, 19.112], [4.028, 3.426, 9.845], [8.297, 1.469, 12.025], [1.972, 7.923, 16.662], [8.337, 4.293, 16.033], [1.819, 5.062, 19.118], [4.597, 9.435, 18.91], [3.97, 9.673, 10.902], [8.328, 6.186, 17.512], [1.012, 7.468, 13.768], [2.997, 5.449, 16.626], [10.14, 5.717, 18.655], [8.503, 7.436, 12.711], [8.788, 0.496, 14.455], [3.547, 3.083, 13.51], [2.235, 5.7, 12.035]]}, "run_times": ["melt and quench of 2 cells with the learned potential PET-MAD, 64 runs (159 atoms): 2,047 to 5,089 s each on 4 vCPUs (AMD EPYC, Intel Xeon).", "r²SCAN relaxation, 128 runs (159 atoms): 94 to 1,174 s each on 16 vCPUs (AMD EPYC, Intel Xeon).", "HSE06 single point, 4 runs (159 atoms): 416 to 817 s each on 16 vCPUs (AMD EPYC, Intel Xeon)."]}